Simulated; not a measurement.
{"formula": "Pd2Si", "space_group": "P-62m", "property": "the elastic constants, and the bulk, shear and Young's moduli, in a hybrid", "method": {"name": "small strains in a hybrid, starting from the crystal as relaxed in r²SCAN0", "program": "dft", "run_in": "r²SCAN0", "as_run": ["The DFT code strained the relaxed crystal in r²SCAN0. Its stresses are corrected for a coarse k-mesh by runs of r²SCAN. r²SCAN has next to no gap there, so that correction is rough. With unscreened exchange a metal's shear constants may be further off."], "in_general": "The crystal is strained slightly along each independent direction, in the hybrid that relaxed it and its own magnetic order. Each cell's atoms are relaxed on a coarse k-mesh, and r²SCAN's change of stress on a fine one corrects for that, except in a magnetic or correlated insulator, or where a strain nearly closes r²SCAN's gap. The moduli are Hill's means at 0 K. The DFT code relaxes the crystal and each strained cell's atoms, and gives the stresses. Our own scripts combine them and fit the constants."}, "caution": "Some of these results are doubtful; see the notes after them.", "values": {"bulk_modulus_in_GPa": 207, "shear_modulus_in_GPa": 53, "Young's_modulus_in_GPa": 146}, "structure": {"cell": {"a": 6.415, "c": 3.487}, "sites": [["Pd", "3f", 0.3936, 0, 0], ["Pd", "3g", 0.7354, 0, 0.5], ["Si", "1a", 0, 0, 0], ["Si", "2d", "1/3", "2/3", 0.5]], "relaxed_in": "r²SCAN0", "starting_structure": "a measured one from the Crystallography Open Database"}, "notes_on_the_results": {"notes": ["The DFT code strained the relaxed crystal in r²SCAN0. Its stresses are corrected for a coarse k-mesh by runs of r²SCAN. r²SCAN has next to no gap there, so that correction is rough. With unscreened exchange a metal's shear constants may be further off.", "Elastic constants in GPa (atoms relaxed under strains of about 2%, x along a and y in the plane of a and b): C₁₁ = 261, C₁₂ = 212, C₁₃ = 175, C₃₃ = 231, C₄₄ = 119.", "A polycrystal, by Hill's mean: bulk modulus 207 GPa, shear modulus 52.8 GPa, Young's modulus 146 GPa, Poisson's ratio 0.38. The crystal is so anisotropic that the mean is only a rough guide, since Reuss's and Voigt's bounds put the shear modulus between 40.4 and 65.2 GPa.", "With 200 k-points on the coarse mesh in place of 112, the bulk and shear moduli are 205 and 55.2 GPa, and single strains' stiffnesses move by up to 49%.", "Held at the hybrid's lattice and not its own, and with its atoms relaxed, r²SCAN gives a bulk modulus of 215 GPa and a shear modulus of 59.0 GPa."], "on_the_method": {"caveats": ["With 200 k-points on the coarse mesh in place of 112, the bulk and shear moduli are 205 and 55.2 GPa, and single strains' stiffnesses move by up to 49%."]}}, "run_times": {"this_calculation": ["r²SCAN relaxation in a fixed cell for the elastic constants, 5 runs (9 atoms, 1,377 k-points): from 27 s (4 steps) to 1.8 min (5 steps) on 16 vCPUs, summing to 5.3 min.", "r²SCAN0 relaxation in a fixed cell for the elastic constants, 4 runs (9 atoms, 112 k-points): from 1.7 min to 3.4 min (both of those: 4 steps) on 16 vCPUs, summing to 10 min.", "r²SCAN single point for the elastic constants, 10 runs (9 atoms): from 5 s (112 k-points) to 25 s (200 k-points) on 4 vCPUs, summing to 2.4 min.", "r²SCAN single point for the elastic constants, 2 runs (9 atoms, 1,377 k-points): 24 to 32 s each on 16 vCPUs (AMD EPYC).", "r²SCAN0 single point for the elastic constants, 4 runs (9 atoms, 200 k-points): 38 s to 2.5 min each on 16 vCPUs, summing to 6.5 min.", "Together these used 6.3 vCPU-hours."]}}